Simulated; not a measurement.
{"formula": "Au3ScO6", "space_group": "P-1", "property": "point defect", "of": {"defect": "O vacancy", "site": ["O", "2i", 0.3172, 0.6549, 0.6745]}, "method": {"name": "DD-RSH-CAM supercell at one k-point, with the atoms held where r²SCAN left them after a search in PBEsol, and corrected for its size", "program": "VASP 6.6.1, with our DFT code for the band gap and the permittivities, and pydefect 0.10.1 for the correction", "known_error": "Seven anion vacancies' levels were 0.2 eV from measured ones on average."}, "notes": ["The remaining notes are on the crystal's structure and ground state.", "In our tests on compounds of Rh, Ir, Pd, Pt or Au with oxygen or a halogen, the gap in r²SCAN was typically 30 to 50% narrower than HSE06's, which may itself be too wide."], "caution": "Some of these results are doubtful; see the notes after them.", "structure": {"cell": {"a": 4.367, "b": 5.727, "c": 5.832, "alpha": 67.9, "beta": 87.1, "gamma": 90.82}, "sites": [["Au", "1a", 0, 0, 0], ["Au", "1e", 0.5, 0.5, 0], ["Au", "1f", 0.5, 0, 0.5], ["Sc", "1g", 0, 0.5, 0.5], ["O", "2i", 0.1793, 0.1435, 0.6517], ["O", "2i", 0.2393, 0.6884, 0.154], ["O", "2i", 0.3172, 0.6549, 0.6745]], "relaxed_in": "r²SCAN", "starting_structure": "a guess, made by putting other elements into another crystal's structure, and relaxing or resizing it with learned potentials"}, "values": {"host_band_gap_eV": 3.36, "stable_charges": [0, -1], "transition_levels": [{"charges": "0/-1", "above_valence_band_eV": 2.45, "below_conduction_band_eV": 0.91}]}, "ground_state": {"method": "r²SCAN", "program": "our DFT code", "energy_above_hull_meV_per_atom": 0, "magnetic_order": "none"}, "notes_on_the_results": {"notes": ["Charges from +2 to −2 were calculated, in a supercell of 60 atoms whose images lie 9.6 Å apart. There, at one mean-value k-point, away from Γ, VASP relaxed 14 defect structures with PBEsol, and then, with r²SCAN, the best at each charge that the defect held. A relaxation stops, often at its first step in the second functional, once it is predicted to gain under 4 meV more in the first or 8 meV in the second, and that gain is counted. One that runs out of steps may have up to 50 meV left. The size correction (after Kumagai and Oba) uses a static permittivity of 9.4 to 12.9 by axis. Of three sites it is on the one that is lowest at a charge of +2, by 0.21 and 0.42 eV in PBEsol. Its other charges were started only there, and on another site its levels may differ.", "VASP then ran DD-RSH-CAM on three of the defect's structures and on the perfect cell, with the atoms held. Those are the states that were stable in r²SCAN or might become so, and the hybrid hasn't tested any other charge. The valence-band top is the perfect cell's highest level, moved by r²SCAN's step from its k-point to the true top, and the gap of 3.4 eV is DD-RSH-CAM's by our DFT code. These values leave out spin–orbit coupling, which narrows the ground state's gap by 0.02 eV. DD-RSH-CAM's share of exact exchange falls from 100% at short range to 15% at long range, which is the inverse of the crystal's electronic permittivity, and is half way between at 0.3 Å. Where a band edge is made of d levels whose shell isn't full, DD-RSH-CAM's gap can be far too wide: by 1 to 3 eV in the monoxides from MnO to NiO (Liu et al., 2020, J. Phys.: Condens. Matter 32, 015502). In our tests it is 0.7 eV too wide in TiO₂, whose shell is empty, and in LiCoO₂, whose cobalt has no moment, it is 6.5 eV where HSE06 gives 4.2.", "As the Fermi level rises through the gap, the defect's charge goes from 0 to −1. (0/−1) lies 2.45 eV above the valence-band top and 0.91 eV below the conduction-band bottom. No positive state was found to be stable in the gap.", "Counting from the valence-band top, the study from r²SCAN's energies, in HSE06's gap of 2.5 eV, has (0/−1) at 1.92 eV. That puts (0/−1) 0.61 eV below HSE06's conduction-band bottom. Not all of that study's levels are settled.", "At a charge of 0, its 2 nearest Au (at first 1.98 Å away) move about 0.15 Å inwards, and its nearest Sc (at first 2.13 Å away) moves about 0.25 Å outwards. At a charge of −1, with one unpaired electron and 55% of the atoms' spin on two Au, its 2 nearest Au (at first 1.98 Å away) move about 0.2 Å inwards, and its nearest Sc (at first 2.13 Å away) moves about 0.2 Å outwards.", "At a charge of −2, DD-RSH-CAM leaves a force of 1.3 eV/Å, net of any in the perfect cell, on an atom of a localised state that misses being stable by 0.01 eV, so that state might gain up to some tenths of an eV by relaxing."]}, "run_times": {"this_property": ["Our DFT code, r²SCAN DFPT permittivity and Born charges with their ground state (10 atoms, 180 k-points, further k-points of its own for the field's response): 34 s on 16 vCPUs (AMD EPYC).", "Our DFT code, RPA@r²SCAN dielectric matrix at one q-point with its ground state (10 atoms, 4 k-points, 1,211 empty bands, 150 eV screening cutoff): 16 s on 16 vCPUs (AMD EPYC).", "Our DFT code, DD-RSH-CAM single point (10 atoms, 120 k-points): 82 s on 16 vCPUs (AMD EPYC).", "Our DFT code, DD-RSH-CAM's screened stand-in single point with band energies (10 atoms, 120 k-points, bands at 4 k-points): 3.3 min on 16 vCPUs (AMD EPYC).", "Our DFT code, r²SCAN single point (10 atoms, 72 k-points): 9 s on 4 vCPUs (AMD EPYC).", "Our DFT code, HSE06 single point with band energies (10 atoms, 120 k-points, bands at 4 k-points): 76 s on 16 vCPUs (AMD EPYC).", "Our DFT code, r²SCAN single point with band energies (10 atoms, 140 k-points, bands at 4 k-points): 14 s on 4 vCPUs (AMD EPYC).", "Our DFT code, r²SCAN DFPT Γ-point phonons, permittivity and Born charges with their ground state (10 atoms, 180 k-points, further k-points of its own for the field's response): 63 s on 16 vCPUs (AMD EPYC).", "pydefect, finite-size charge corrections, 15 runs: 2 to 4 s each on 4 vCPUs (AMD EPYC), summing to 37 s.", "Its runs, timed or not, include those on the perfect crystal, and the semilocal search for the defect's structures."]}}